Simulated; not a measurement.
{"material": "amorphous Ti₀.₈Sc₀.₂O₁.₉ on 4H-SiC", "family": "amorphous insulators on GaN and silicon carbide", "design": {"channel": "4H-SiC", "host": "Ti", "guest": "Sc", "share": 0.2, "nitrogen": 0}, "what": "one periodic stack of amorphous Ti₀.₈Sc₀.₂O₁.₉ and 4H-SiC(0001), with two interfaces", "formula": "Sc6Ti24C120H24O69Si120", "method": "Quenched from the melt with the learned potential PET-MAD, and partly relaxed in r²SCAN with the channel's inner planes held. The barriers use this stack's line-up, HSE06 edges for the channel, and dielectric-dependent PBE0 edges for the vibrating glass. The channel is two mirrored halves, whose backs are capped with hydrogen and face each other across a gap.", "check_against_measurements": {"summary": "Barriers for holes were compared with 18 photoemission values from three groups, mostly of simple oxides on GaN. A change of insulator within one group's values was 0.63 eV off, against 1.03 eV for predicting no change, but among the metal oxides alone it was hardly better than predicting no change. Barriers for electrons failed the same check (1.6 eV off, no better than no change), and oxynitrides, the interface's own dipole and the other properties are unchecked.", "properties": {"barrier for holes": {"bar": "missed, with an error in a change of 0.63 eV, where 0.5 was allowed and predicting no change gives 1.03", "least_change_taken_as_resolved": "0.65 eV"}}, "failed": {"barrier for electrons": "an error in a change of 1.63 eV, against a bar of 0.50 and 1.60 for predicting no change"}}, "known_limit": "Against 12 measured cases on GaN and SiC, ten of this method's conduction edges were within about 0.8 eV, as often high as low. MgO's was about 3 eV too low, and that of an oxide of Al and Ti 1.5 eV too high. So a change in the barrier for electrons between insulators was no better than predicting none.", "caveats": ["By our own rule, a cell is partly crystallised if its cations' strongest Bragg peak is over half a perfect crystal's. Glassy ones have 0.15 to 0.4 of it, and some lie between.", "The hybrid's gaps of these glasses can miss those of real films by about 2 eV either way. Silica's is 9.9 eV against a measured 8.9 (Afanas'ev and Stesmans, 2000), and MgO's barriers on GaN are 2.3 eV for holes and 0.1 for electrons, against a measured 1.2 and 2.8 (Supardan and colleagues, 2019)."], "quench_ps": 13.8, "partly_crystallised": false, "strongest_bragg_peak_of_the_cations": 0.455, "barriers_ev": {"electrons": -0.162, "holes": 1.797}, "r2scan_gap_at_one_k_point_ev": 1.495, "largest_force_left_ev_angstrom": 0.055, "structure_from_learned_potential": {"lattice_angstrom": [[9.228, 5.328, 0.0], [-9.228, 5.328, 0.0], [0.0, 0.0, 42.968]], "sites_fractional": [["Si", 0.9911, 0.4934, 0.6394], ["Si", 0.1659, 0.833, 0.6382], ["Si", 0.0026, 0.0096, 0.638], ["Si", 0.1743, 0.3382, 0.6369], ["Si", 0.3319, 0.6667, 0.6369], ["Si", 0.3333, 0.167, 0.6366], ["Si", 0.5049, 0.5076, 0.6382], ["Si", 0.6709, 0.8382, 0.6379], ["Si", 0.4973, 0.9984, 0.6382], ["Si", 0.663, 0.3299, 0.6378], ["Si", 0.8369, 0.6722, 0.6372], ["Si", 0.8346, 0.1689, 0.6357], ["C", 0.1616, 0.6634, 0.6242], ["C", 0.3324, 0.999, 0.6229], ["C", 0.1692, 0.1696, 0.6223], ["C", 0.3382, 0.5048, 0.6224], ["C", 0.5006, 0.8343, 0.6236], ["C", 0.5003, 0.3366, 0.6237], ["C", 0.6703, 0.6713, 0.6231], ["C", 0.8348, 0.003, 0.6222], ["C", 0.6648, 0.1652, 0.6228], ["C", 0.83, 0.5, 0.6236], ["C", 0.0031, 0.8396, 0.6238], ["C", 0.0032, 0.3353, 0.6232], ["Si", 0.1652, 0.6656, 0.5797], ["Si", 0.3329, 0.9995, 0.5792], ["Si", 0.1668, 0.1669, 0.5789], ["Si", 0.3344, 0.5009, 0.579], ["Si", 0.5003, 0.8337, 0.5794], ["Si", 0.5002, 0.3343, 0.5794], ["Si", 0.6671, 0.6673, 0.5792], ["Si", 0.8336, 0.0002, 0.5789], ["Si", 0.6659, 0.166, 0.579], ["Si", 0.8326, 0.4998, 0.5795], ["Si", 0.0008, 0.8348, 0.5795], ["Si", 0.0008, 0.3341, 0.5792], ["C", 0.1667, 0.5, 0.5647], ["C", 0.3333, 0.8333, 0.5647], ["C", 0.1667, 1.0, 0.5647], ["C", 0.3333, 0.3333, 0.5647], ["C", 0.5, 0.6667, 0.5647], ["C", 0.5, 0.1667, 0.5647], ["C", 0.6667, 0.5, 0.5647], ["C", 0.8333, 0.8333, 0.5647], ["C", 0.6667, 1.0, 0.5647], ["C", 0.8333, 0.3333, 0.5647], ["C", 0.0, 0.6667, 0.5647], ["C", 0.0, 0.1667, 0.5647], ["Si", 0.1667, 0.5, 0.5206], ["Si", 0.3333, 0.8333, 0.5206], ["Si", 0.1667, 1.0, 0.5206], ["Si", 0.3333, 0.3333, 0.5206], ["Si", 0.5, 0.6667, 0.5206], ["Si", 0.5, 0.1667, 0.5206], ["Si", 0.6667, 0.5, 0.5206], ["Si", 0.8333, 0.8333, 0.5206], ["Si", 0.6667, 1.0, 0.5206], ["Si", 0.8333, 0.3333, 0.5206], ["Si", 0.0, 0.6667, 0.5206], ["Si", 0.0, 0.1667, 0.5206], ["C", 0.1667, 0.6667, 0.5059], ["C", 0.3333, 0.0, 0.5059], ["C", 0.1667, 0.1667, 0.5059], ["C", 0.3333, 0.5, 0.5059], ["C", 0.5, 0.8333, 0.5059], ["C", 0.5, 0.3333, 0.5059], ["C", 0.6667, 0.6667, 0.5059], ["C", 0.8333, 0.0, 0.5059], ["C", 0.6667, 0.1667, 0.5059], ["C", 0.8333, 0.5, 0.5059], ["C", 0.0, 0.8333, 0.5059], ["C", 0.0, 0.3333, 0.5059], ["Si", 0.1667, 0.6667, 0.462], ["Si", 0.3333, 0.0, 0.462], ["Si", 0.1667, 0.1667, 0.462], ["Si", 0.3333, 0.5, 0.462], ["Si", 0.5, 0.8333, 0.462], ["Si", 0.5, 0.3333, 0.462], ["Si", 0.6667, 0.6667, 0.462], ["Si", 0.8333, 0.0, 0.462], ["Si", 0.6667, 0.1667, 0.462], ["Si", 0.8333, 0.5, 0.462], ["Si", 0.0, 0.8333, 0.462], ["Si", 0.0, 0.3333, 0.462], ["C", 1.0, 0.5, 0.4475], ["C", 0.1667, 0.8333, 0.4475], ["C", 0.0, 0.0, 0.4475], ["C", 0.1667, 0.3333, 0.4475], ["C", 0.3333, 0.6667, 0.4475], ["C", 0.3333, 0.1667, 0.4475], ["C", 0.5, 0.5, 0.4475], ["C", 0.6667, 0.8333, 0.4475], ["C", 0.5, 1.0, 0.4475], ["C", 0.6667, 0.3333, 0.4475], ["C", 0.8333, 0.6667, 0.4475], ["C", 0.8333, 0.1667, 0.4475], ["Si", 1.0, 0.5, 0.4034], ["Si", 0.1667, 0.8333, 0.4034], ["Si", 0.0, 0.0, 0.4034], ["Si", 0.1667, 0.3333, 0.4034], ["Si", 0.3333, 0.6667, 0.4034], ["Si", 0.3333, 0.1667, 0.4034], ["Si", 0.5, 0.5, 0.4034], ["Si", 0.6667, 0.8333, 0.4034], ["Si", 0.5, 1.0, 0.4034], ["Si", 0.6667, 0.3333, 0.4034], ["Si", 0.8333, 0.6667, 0.4034], ["Si", 0.8333, 0.1667, 0.4034], ["C", 0.1667, 0.6667, 0.3887], ["C", 0.3333, 0.0, 0.3887], ["C", 0.1667, 0.1667, 0.3887], ["C", 0.3333, 0.5, 0.3887], ["C", 0.5, 0.8333, 0.3887], ["C", 0.5, 0.3333, 0.3887], ["C", 0.6667, 0.6667, 0.3887], ["C", 0.8333, 0.0, 0.3887], ["C", 0.6667, 0.1667, 0.3887], ["C", 0.8333, 0.5, 0.3887], ["C", 0.0, 0.8333, 0.3887], ["C", 0.0, 0.3333, 0.3887], ["H", 0.1667, 0.6667, 0.3638], ["H", 0.3333, 0.0, 0.3638], ["H", 0.1667, 0.1667, 0.3638], ["H", 0.3333, 0.5, 0.3638], ["H", 0.5, 0.8333, 0.3638], ["H", 0.5, 0.3333, 0.3638], ["H", 0.6667, 0.6667, 0.3638], ["H", 0.8333, 0.0, 0.3638], ["H", 0.6667, 0.1667, 0.3638], ["H", 0.8333, 0.5, 0.3638], ["H", 0.0, 0.8333, 0.3638], ["H", 0.0, 0.3333, 0.3638], ["Si", 0.0039, 0.5068, 0.9982], ["Si", 0.1652, 0.8406, 0.9984], ["Si", 0.9971, 0.0044, 0.0003], ["Si", 0.1672, 0.3382, 0.001], ["Si", 0.3333, 0.6697, 0.0001], ["Si", 0.3297, 0.1693, 0.9997], ["Si", 0.4986, 0.4991, 0.0003], ["Si", 0.665, 0.8336, 0.9992], ["Si", 0.5004, 0.0022, 0.9988], ["Si", 0.665, 0.3327, 0.9994], ["Si", 0.8256, 0.6614, 0.9993], ["Si", 0.8307, 0.17, 0.9983], ["C", 0.1674, 0.6734, 0.0137], ["C", 0.3321, 0.0032, 0.0133], ["C", 0.1648, 0.1693, 0.0151], ["C", 0.3344, 0.5036, 0.015], ["C", 0.4992, 0.8353, 0.0145], ["C", 0.4984, 0.3327, 0.0145], ["C", 0.6642, 0.6661, 0.0144], ["C", 0.8312, 0.003, 0.0138], ["C", 0.6651, 0.168, 0.0143], ["C", 0.8335, 0.4995, 0.0138], ["C", 0.9952, 0.8333, 0.0132], ["C", 0.9992, 0.3373, 0.0134], ["Si", 0.1668, 0.6683, 0.0581], ["Si", 0.3331, 0.0003, 0.058], ["Si", 0.1664, 0.1671, 0.0588], ["Si", 0.3339, 0.501, 0.0588], ["Si", 0.4999, 0.8338, 0.0583], ["Si", 0.4997, 0.3329, 0.0585], ["Si", 0.6662, 0.6665, 0.0584], ["Si", 0.8328, 0.0007, 0.0581], ["Si", 0.6665, 0.1668, 0.0582], ["Si", 0.8335, 0.4997, 0.0581], ["Si", 0.999, 0.833, 0.058], ["Si", 0.9994, 0.334, 0.058], ["C", 0.1667, 0.5, 0.0731], ["C", 0.3333, 0.8333, 0.0731], ["C", 0.1667, 1.0, 0.0731], ["C", 0.3333, 0.3333, 0.0731], ["C", 0.5, 0.6667, 0.0731], ["C", 0.5, 0.1667, 0.0731], ["C", 0.6667, 0.5, 0.0731], ["C", 0.8333, 0.8333, 0.0731], ["C", 0.6667, 1.0, 0.0731], ["C", 0.8333, 0.3333, 0.0731], ["C", 0.0, 0.6667, 0.0731], ["C", 0.0, 0.1667, 0.0731], ["Si", 0.1667, 0.5, 0.1172], ["Si", 0.3333, 0.8333, 0.1172], ["Si", 0.1667, 1.0, 0.1172], ["Si", 0.3333, 0.3333, 0.1172], ["Si", 0.5, 0.6667, 0.1172], ["Si", 0.5, 0.1667, 0.1172], ["Si", 0.6667, 0.5, 0.1172], ["Si", 0.8333, 0.8333, 0.1172], ["Si", 0.6667, 1.0, 0.1172], ["Si", 0.8333, 0.3333, 0.1172], ["Si", 0.0, 0.6667, 0.1172], ["Si", 0.0, 0.1667, 0.1172], ["C", 0.1667, 0.6667, 0.1319], ["C", 0.3333, 0.0, 0.1319], ["C", 0.1667, 0.1667, 0.1319], ["C", 0.3333, 0.5, 0.1319], ["C", 0.5, 0.8333, 0.1319], ["C", 0.5, 0.3333, 0.1319], ["C", 0.6667, 0.6667, 0.1319], ["C", 0.8333, 0.0, 0.1319], ["C", 0.6667, 0.1667, 0.1319], ["C", 0.8333, 0.5, 0.1319], ["C", 0.0, 0.8333, 0.1319], ["C", 0.0, 0.3333, 0.1319], ["Si", 0.1667, 0.6667, 0.1758], ["Si", 0.3333, 0.0, 0.1758], ["Si", 0.1667, 0.1667, 0.1758], ["Si", 0.3333, 0.5, 0.1758], ["Si", 0.5, 0.8333, 0.1758], ["Si", 0.5, 0.3333, 0.1758], ["Si", 0.6667, 0.6667, 0.1758], ["Si", 0.8333, 0.0, 0.1758], ["Si", 0.6667, 0.1667, 0.1758], ["Si", 0.8333, 0.5, 0.1758], ["Si", 0.0, 0.8333, 0.1758], ["Si", 0.0, 0.3333, 0.1758], ["C", 1.0, 0.5, 0.1903], ["C", 0.1667, 0.8333, 0.1903], ["C", 0.0, 0.0, 0.1903], ["C", 0.1667, 0.3333, 0.1903], ["C", 0.3333, 0.6667, 0.1903], ["C", 0.3333, 0.1667, 0.1903], ["C", 0.5, 0.5, 0.1903], ["C", 0.6667, 0.8333, 0.1903], ["C", 0.5, 1.0, 0.1903], ["C", 0.6667, 0.3333, 0.1903], ["C", 0.8333, 0.6667, 0.1903], ["C", 0.8333, 0.1667, 0.1903], ["Si", 1.0, 0.5, 0.2344], ["Si", 0.1667, 0.8333, 0.2344], ["Si", 0.0, 0.0, 0.2344], ["Si", 0.1667, 0.3333, 0.2344], ["Si", 0.3333, 0.6667, 0.2344], ["Si", 0.3333, 0.1667, 0.2344], ["Si", 0.5, 0.5, 0.2344], ["Si", 0.6667, 0.8333, 0.2344], ["Si", 0.5, 1.0, 0.2344], ["Si", 0.6667, 0.3333, 0.2344], ["Si", 0.8333, 0.6667, 0.2344], ["Si", 0.8333, 0.1667, 0.2344], ["C", 0.1667, 0.6667, 0.2491], ["C", 0.3333, 0.0, 0.2491], ["C", 0.1667, 0.1667, 0.2491], ["C", 0.3333, 0.5, 0.2491], ["C", 0.5, 0.8333, 0.2491], ["C", 0.5, 0.3333, 0.2491], ["C", 0.6667, 0.6667, 0.2491], ["C", 0.8333, 0.0, 0.2491], ["C", 0.6667, 0.1667, 0.2491], ["C", 0.8333, 0.5, 0.2491], ["C", 0.0, 0.8333, 0.2491], ["C", 0.0, 0.3333, 0.2491], ["H", 0.1667, 0.6667, 0.274], ["H", 0.3333, 0.0, 0.274], ["H", 0.1667, 0.1667, 0.274], ["H", 0.3333, 0.5, 0.274], ["H", 0.5, 0.8333, 0.274], ["H", 0.5, 0.3333, 0.274], ["H", 0.6667, 0.6667, 0.274], ["H", 0.8333, 0.0, 0.274], ["H", 0.6667, 0.1667, 0.274], ["H", 0.8333, 0.5, 0.274], ["H", 0.0, 0.8333, 0.274], ["H", 0.0, 0.3333, 0.274], ["O", 0.6517, 0.2894, 0.7311], ["Ti", 0.7239, 0.1909, 0.926], ["O", 0.3301, 0.667, 0.6752], ["O", 0.8225, 0.1761, 0.9606], ["O", 0.2403, 0.4285, 0.9088], ["O", 0.4207, 0.7336, 0.7278], ["O", 0.8447, 0.6364, 0.7302], ["O", 0.4775, 0.4038, 0.9084], ["O", 0.0256, 0.5336, 0.9601], ["O", 0.2709, 0.6335, 0.7829], ["O", 0.8059, 0.5939, 0.9035], ["O", 0.6607, 0.3313, 0.9608], ["Ti", 0.6445, 0.4585, 0.9306], ["O", 0.6798, 0.3323, 0.9048], ["O", 0.3664, 0.2141, 0.7293], ["O", 0.1852, 0.3554, 0.9632], ["O", 0.4702, 0.1697, 0.7837], ["O", 0.3841, 0.9889, 0.7286], ["Ti", 0.295, 0.0567, 0.764], ["Ti", 0.4733, 0.165, 0.7052], ["O", 0.1818, 0.1355, 0.7777], ["Ti", 0.2048, 0.5631, 0.9266], ["O", 0.7136, 0.7752, 0.7745], ["Ti", 0.3516, 0.8195, 0.8009], ["Ti", 0.3853, 0.5543, 0.7065], ["O", 0.9854, 0.5774, 0.7844], ["Ti", 0.7164, 0.6721, 0.7093], ["O", 0.2126, 0.1752, 0.9074], ["O", 0.406, 0.4733, 0.7917], ["Sc", 0.4684, 0.7289, 0.8665], ["Ti", 0.812, 0.7781, 0.8847], ["O", 0.8957, 0.5031, 0.8456], ["Ti", 0.8176, 0.3078, 0.7047], ["O", 0.2049, 0.3518, 0.674], ["O", 0.4307, 0.3088, 0.8476], ["O", 0.6458, 0.7601, 0.8953], ["O", 0.8173, 0.8596, 0.7228], ["O", 0.9498, 0.4614, 0.6765], ["O", 0.6479, 0.3001, 0.6757], ["O", 0.9959, 0.1234, 0.7322], ["O", 0.6922, 0.4726, 0.7974], ["O", 0.2584, 0.4152, 0.7292], ["O", 0.0989, 0.9163, 0.733], ["Ti", 0.5253, 0.7012, 0.7752], ["O", 0.3086, 0.1712, 0.961], ["O", 0.4765, 0.9896, 0.6765], ["Ti", 0.8882, 0.1834, 0.766], ["O", 0.5486, 0.5993, 0.7327], ["Sc", 0.5412, 0.5066, 0.8292], ["Ti", 0.2204, 0.3134, 0.7967], ["O", 0.5203, 0.5329, 0.6765], ["O", 0.5047, 0.001, 0.9611], ["O", 0.0064, 0.0422, 0.6756], ["O", 0.1536, 0.8591, 0.9591], ["O", 0.3511, 0.7137, 0.9051], ["O", 0.7664, 0.2336, 0.7858], ["O", 0.5793, 0.7285, 0.8227], ["O", 0.1638, 0.8208, 0.6767], ["Ti", 0.0964, 0.5317, 0.7632], ["O", 0.8833, 0.2935, 0.8984], ["O", 0.8334, 0.1711, 0.6741], ["O", 0.76, 0.1112, 0.7276], ["O", 0.0738, 0.3448, 0.7804], ["O", 0.6598, 0.8269, 0.9618], ["O", 0.7587, 0.6613, 0.8447], ["Ti", 0.3185, 0.3404, 0.937], ["O", 0.4942, 0.4762, 0.9619], ["O", 0.5197, 0.8691, 0.7805], ["O", 0.9481, 0.3822, 0.735], ["Sc", 0.9486, 0.9276, 0.7624], ["O", 0.3754, 0.8139, 0.8407], ["Ti", 0.027, 0.7479, 0.712], ["Ti", 0.7862, 0.8379, 0.8198], ["O", 0.0086, 0.0195, 0.9618], ["O", 0.1481, 0.6825, 0.7274], ["Sc", 0.1888, 0.2117, 0.7076], ["Ti", 0.3392, 0.8163, 0.7068], ["Ti", 0.1325, 0.016, 0.9347], ["O", 0.9329, 0.8022, 0.8019], ["O", 0.334, 0.1639, 0.6747], ["Ti", 0.8381, 0.0234, 0.7025], ["O", 0.863, 0.9274, 0.8559], ["O", 0.0586, 0.5869, 0.9038], ["O", 0.3327, 0.6694, 0.9615], ["O", 0.8087, 0.6362, 0.9611], ["Sc", 0.5236, 0.8515, 0.9359], ["Ti", 0.6503, 0.3012, 0.7751], ["Ti", 0.305, 0.329, 0.8701], ["O", 0.6908, 0.8534, 0.6757], ["Sc", 0.987, 0.6862, 0.9348], ["O", 0.8748, 0.0373, 0.7899], ["Ti", 0.8713, 0.6032, 0.8144], ["Ti", 0.8741, 0.4487, 0.8867], ["O", 0.1734, 0.2761, 0.8365], ["O", 0.8499, 0.6874, 0.6752], ["O", 0.2424, 0.8986, 0.7869], ["O", 0.6326, 0.0246, 0.9071], ["O", 0.0001, 0.8678, 0.9092], ["O", 0.398, 0.5224, 0.8585]]}, "structure_after_r2scan": {"lattice_angstrom": [[9.228, 5.328, 0.0], [-9.228, 5.328, 0.0], [0.0, 0.0, 42.968]], "sites_fractional": [["Si", 0.994, 0.496, 0.6386], ["Si", 0.1662, 0.8294, 0.6382], ["Si", 0.0026, 0.0059, 0.6382], ["Si", 0.1756, 0.3362, 0.6378], ["Si", 0.3323, 0.6639, 0.636], ["Si", 0.3328, 0.1646, 0.6367], ["Si", 0.505, 0.5047, 0.638], ["Si", 0.6695, 0.8374, 0.6376], ["Si", 0.4964, 0.9966, 0.6381], ["Si", 0.6625, 0.3292, 0.6379], ["Si", 0.8351, 0.6684, 0.637], ["Si", 0.8339, 0.167, 0.6378], ["C", 0.1631, 0.6623, 0.6234], ["C", 0.3317, 0.9971, 0.623], ["C", 0.1686, 0.1675, 0.6227], ["C", 0.3379, 0.5017, 0.6224], ["C", 0.4998, 0.8329, 0.6233], ["C", 0.4996, 0.3343, 0.6236], ["C", 0.6695, 0.67, 0.6231], ["C", 0.8354, 0.0027, 0.6229], ["C", 0.6655, 0.1641, 0.6236], ["C", 0.8301, 0.498, 0.6233], ["C", 0.0025, 0.8364, 0.6241], ["C", 0.0029, 0.3337, 0.6246], ["Si", 0.1654, 0.6654, 0.5793], ["Si", 0.3326, 0.999, 0.5792], ["Si", 0.1668, 0.1666, 0.5791], ["Si", 0.3343, 0.5001, 0.5789], ["Si", 0.5002, 0.8335, 0.5793], ["Si", 0.5, 0.3338, 0.5794], ["Si", 0.6669, 0.6672, 0.5792], ["Si", 0.8338, 0.0007, 0.5792], ["Si", 0.6663, 0.1658, 0.5794], ["Si", 0.8325, 0.4993, 0.5793], ["Si", 0.0008, 0.8344, 0.5796], ["Si", 0.0007, 0.3334, 0.5797], ["C", 0.1667, 0.5, 0.5647], ["C", 0.3333, 0.8333, 0.5647], ["C", 0.1667, 1.0, 0.5647], ["C", 0.3333, 0.3333, 0.5647], ["C", 0.5, 0.6667, 0.5647], ["C", 0.5, 0.1667, 0.5647], ["C", 0.6667, 0.5, 0.5647], ["C", 0.8333, 0.8333, 0.5647], ["C", 0.6667, 1.0, 0.5647], ["C", 0.8333, 0.3333, 0.5647], ["C", 0.0, 0.6667, 0.5647], ["C", 0.0, 0.1667, 0.5647], ["Si", 0.1667, 0.5, 0.5206], ["Si", 0.3333, 0.8333, 0.5206], ["Si", 0.1667, 1.0, 0.5206], ["Si", 0.3333, 0.3333, 0.5206], ["Si", 0.5, 0.6667, 0.5206], ["Si", 0.5, 0.1667, 0.5206], ["Si", 0.6667, 0.5, 0.5206], ["Si", 0.8333, 0.8333, 0.5206], ["Si", 0.6667, 1.0, 0.5206], ["Si", 0.8333, 0.3333, 0.5206], ["Si", 0.0, 0.6667, 0.5206], ["Si", 0.0, 0.1667, 0.5206], ["C", 0.1667, 0.6667, 0.5059], ["C", 0.3333, 0.0, 0.5059], ["C", 0.1667, 0.1667, 0.5059], ["C", 0.3333, 0.5, 0.5059], ["C", 0.5, 0.8333, 0.5059], ["C", 0.5, 0.3333, 0.5059], ["C", 0.6667, 0.6667, 0.5059], ["C", 0.8333, 0.0, 0.5059], ["C", 0.6667, 0.1667, 0.5059], ["C", 0.8333, 0.5, 0.5059], ["C", 0.0, 0.8333, 0.5059], ["C", 0.0, 0.3333, 0.5059], ["Si", 0.1667, 0.6667, 0.462], ["Si", 0.3333, 0.0, 0.462], ["Si", 0.1667, 0.1667, 0.462], ["Si", 0.3333, 0.5, 0.462], ["Si", 0.5, 0.8333, 0.462], ["Si", 0.5, 0.3333, 0.462], ["Si", 0.6667, 0.6667, 0.462], ["Si", 0.8333, 0.0, 0.462], ["Si", 0.6667, 0.1667, 0.462], ["Si", 0.8333, 0.5, 0.462], ["Si", 0.0, 0.8333, 0.462], ["Si", 0.0, 0.3333, 0.462], ["C", 1.0, 0.5, 0.4475], ["C", 0.1667, 0.8333, 0.4475], ["C", 0.0, 0.0, 0.4475], ["C", 0.1667, 0.3333, 0.4475], ["C", 0.3333, 0.6667, 0.4475], ["C", 0.3333, 0.1667, 0.4475], ["C", 0.5, 0.5, 0.4475], ["C", 0.6667, 0.8333, 0.4475], ["C", 0.5, 1.0, 0.4475], ["C", 0.6667, 0.3333, 0.4475], ["C", 0.8333, 0.6667, 0.4475], ["C", 0.8333, 0.1667, 0.4475], ["Si", 1.0, 0.5, 0.4034], ["Si", 0.1667, 0.8333, 0.4034], ["Si", 0.0, 0.0, 0.4034], ["Si", 0.1667, 0.3333, 0.4034], ["Si", 0.3333, 0.6667, 0.4034], ["Si", 0.3333, 0.1667, 0.4034], ["Si", 0.5, 0.5, 0.4034], ["Si", 0.6667, 0.8333, 0.4034], ["Si", 0.5, 1.0, 0.4034], ["Si", 0.6667, 0.3333, 0.4034], ["Si", 0.8333, 0.6667, 0.4034], ["Si", 0.8333, 0.1667, 0.4034], ["C", 0.1667, 0.6667, 0.3887], ["C", 0.3333, 0.0, 0.3887], ["C", 0.1667, 0.1667, 0.3887], ["C", 0.3333, 0.5, 0.3887], ["C", 0.5, 0.8333, 0.3887], ["C", 0.5, 0.3333, 0.3887], ["C", 0.6667, 0.6667, 0.3887], ["C", 0.8333, 0.0, 0.3887], ["C", 0.6667, 0.1667, 0.3887], ["C", 0.8333, 0.5, 0.3887], ["C", 0.0, 0.8333, 0.3887], ["C", 0.0, 0.3333, 0.3887], ["H", 0.1667, 0.6667, 0.3638], ["H", 0.3333, 0.0, 0.3638], ["H", 0.1667, 0.1667, 0.3638], ["H", 0.3333, 0.5, 0.3638], ["H", 0.5, 0.8333, 0.3638], ["H", 0.5, 0.3333, 0.3638], ["H", 0.6667, 0.6667, 0.3638], ["H", 0.8333, 0.0, 0.3638], ["H", 0.6667, 0.1667, 0.3638], ["H", 0.8333, 0.5, 0.3638], ["H", 0.0, 0.8333, 0.3638], ["H", 0.0, 0.3333, 0.3638], ["Si", 0.0017, 0.5016, 0.9996], ["Si", 0.1662, 0.8368, 0.9997], ["Si", 0.998, 0.0012, 0.0003], ["Si", 0.1686, 0.3363, 0.0006], ["Si", 0.3328, 0.6666, 0.0008], ["Si", 0.3302, 0.1657, 0.0013], ["Si", 0.4986, 0.4972, 0.0007], ["Si", 0.6651, 0.8309, 0.9996], ["Si", 0.4993, 0.9985, 0.9992], ["Si", 0.6641, 0.3308, 0.0014], ["Si", 0.8275, 0.6588, 0.999], ["Si", 0.8315, 0.167, 0.9987], ["C", 0.167, 0.6699, 0.0143], ["C", 0.3327, 0.0002, 0.0142], ["C", 0.1646, 0.1671, 0.0151], ["C", 0.3343, 0.5013, 0.0152], ["C", 0.4992, 0.8325, 0.0149], ["C", 0.4974, 0.331, 0.0154], ["C", 0.6656, 0.6641, 0.0142], ["C", 0.8319, 0.0003, 0.0138], ["C", 0.6654, 0.1651, 0.0144], ["C", 0.8329, 0.4975, 0.0148], ["C", 0.9959, 0.831, 0.0134], ["C", 0.9999, 0.3335, 0.0136], ["Si", 0.1669, 0.6677, 0.0584], ["Si", 0.3333, 0.9998, 0.0584], ["Si", 0.166, 0.1668, 0.0588], ["Si", 0.3338, 0.5005, 0.0588], ["Si", 0.4998, 0.8331, 0.0584], ["Si", 0.4993, 0.3327, 0.059], ["Si", 0.6665, 0.666, 0.0583], ["Si", 0.833, 0.0003, 0.0581], ["Si", 0.6665, 0.1661, 0.0583], ["Si", 0.8334, 0.4996, 0.0585], ["Si", 0.9987, 0.8324, 0.0581], ["Si", 0.9997, 0.3331, 0.0581], ["C", 0.1667, 0.5, 0.0731], ["C", 0.3333, 0.8333, 0.0731], ["C", 0.1667, 1.0, 0.0731], ["C", 0.3333, 0.3333, 0.0731], ["C", 0.5, 0.6667, 0.0731], ["C", 0.5, 0.1667, 0.0731], ["C", 0.6667, 0.5, 0.0731], ["C", 0.8333, 0.8333, 0.0731], ["C", 0.6667, 1.0, 0.0731], ["C", 0.8333, 0.3333, 0.0731], ["C", 0.0, 0.6667, 0.0731], ["C", 0.0, 0.1667, 0.0731], ["Si", 0.1667, 0.5, 0.1172], ["Si", 0.3333, 0.8333, 0.1172], ["Si", 0.1667, 1.0, 0.1172], ["Si", 0.3333, 0.3333, 0.1172], ["Si", 0.5, 0.6667, 0.1172], ["Si", 0.5, 0.1667, 0.1172], ["Si", 0.6667, 0.5, 0.1172], ["Si", 0.8333, 0.8333, 0.1172], ["Si", 0.6667, 1.0, 0.1172], ["Si", 0.8333, 0.3333, 0.1172], ["Si", 0.0, 0.6667, 0.1172], ["Si", 0.0, 0.1667, 0.1172], ["C", 0.1667, 0.6667, 0.1319], ["C", 0.3333, 0.0, 0.1319], ["C", 0.1667, 0.1667, 0.1319], ["C", 0.3333, 0.5, 0.1319], ["C", 0.5, 0.8333, 0.1319], ["C", 0.5, 0.3333, 0.1319], ["C", 0.6667, 0.6667, 0.1319], ["C", 0.8333, 0.0, 0.1319], ["C", 0.6667, 0.1667, 0.1319], ["C", 0.8333, 0.5, 0.1319], ["C", 0.0, 0.8333, 0.1319], ["C", 0.0, 0.3333, 0.1319], ["Si", 0.1667, 0.6667, 0.1758], ["Si", 0.3333, 0.0, 0.1758], ["Si", 0.1667, 0.1667, 0.1758], ["Si", 0.3333, 0.5, 0.1758], ["Si", 0.5, 0.8333, 0.1758], ["Si", 0.5, 0.3333, 0.1758], ["Si", 0.6667, 0.6667, 0.1758], ["Si", 0.8333, 0.0, 0.1758], ["Si", 0.6667, 0.1667, 0.1758], ["Si", 0.8333, 0.5, 0.1758], ["Si", 0.0, 0.8333, 0.1758], ["Si", 0.0, 0.3333, 0.1758], ["C", 1.0, 0.5, 0.1903], ["C", 0.1667, 0.8333, 0.1903], ["C", 0.0, 0.0, 0.1903], ["C", 0.1667, 0.3333, 0.1903], ["C", 0.3333, 0.6667, 0.1903], ["C", 0.3333, 0.1667, 0.1903], ["C", 0.5, 0.5, 0.1903], ["C", 0.6667, 0.8333, 0.1903], ["C", 0.5, 1.0, 0.1903], ["C", 0.6667, 0.3333, 0.1903], ["C", 0.8333, 0.6667, 0.1903], ["C", 0.8333, 0.1667, 0.1903], ["Si", 1.0, 0.5, 0.2344], ["Si", 0.1667, 0.8333, 0.2344], ["Si", 0.0, 0.0, 0.2344], ["Si", 0.1667, 0.3333, 0.2344], ["Si", 0.3333, 0.6667, 0.2344], ["Si", 0.3333, 0.1667, 0.2344], ["Si", 0.5, 0.5, 0.2344], ["Si", 0.6667, 0.8333, 0.2344], ["Si", 0.5, 1.0, 0.2344], ["Si", 0.6667, 0.3333, 0.2344], ["Si", 0.8333, 0.6667, 0.2344], ["Si", 0.8333, 0.1667, 0.2344], ["C", 0.1667, 0.6667, 0.2491], ["C", 0.3333, 0.0, 0.2491], ["C", 0.1667, 0.1667, 0.2491], ["C", 0.3333, 0.5, 0.2491], ["C", 0.5, 0.8333, 0.2491], ["C", 0.5, 0.3333, 0.2491], ["C", 0.6667, 0.6667, 0.2491], ["C", 0.8333, 0.0, 0.2491], ["C", 0.6667, 0.1667, 0.2491], ["C", 0.8333, 0.5, 0.2491], ["C", 0.0, 0.8333, 0.2491], ["C", 0.0, 0.3333, 0.2491], ["H", 0.1667, 0.6667, 0.274], ["H", 0.3333, 0.0, 0.274], ["H", 0.1667, 0.1667, 0.274], ["H", 0.3333, 0.5, 0.274], ["H", 0.5, 0.8333, 0.274], ["H", 0.5, 0.3333, 0.274], ["H", 0.6667, 0.6667, 0.274], ["H", 0.8333, 0.0, 0.274], ["H", 0.6667, 0.1667, 0.274], ["H", 0.8333, 0.5, 0.274], ["H", 0.0, 0.8333, 0.274], ["H", 0.0, 0.3333, 0.274], ["O", 0.6522, 0.2489, 0.7301], ["Ti", 0.7672, 0.1714, 0.9205], ["O", 0.3302, 0.6575, 0.6741], ["O", 0.8287, 0.1722, 0.9607], ["O", 0.264, 0.4111, 0.9083], ["O", 0.4266, 0.7238, 0.7251], ["O", 0.8305, 0.5692, 0.7267], ["O", 0.496, 0.3735, 0.9109], ["O", 0.0181, 0.5203, 0.9619], ["O", 0.2824, 0.5863, 0.7822], ["O", 0.8343, 0.5725, 0.9029], ["O", 0.6546, 0.332, 0.9635], ["Ti", 0.6668, 0.4452, 0.9311], ["O", 0.7235, 0.3172, 0.9083], ["O", 0.3589, 0.1889, 0.7303], ["O", 0.1929, 0.3537, 0.9625], ["O", 0.4863, 0.1515, 0.7851], ["O", 0.3862, 0.9724, 0.729], ["Ti", 0.3143, 0.0328, 0.7663], ["Ti", 0.4708, 0.1483, 0.7047], ["O", 0.1925, 0.0976, 0.7813], ["Ti", 0.2284, 0.5446, 0.9268], ["O", 0.7275, 0.7139, 0.7744], ["Ti", 0.3636, 0.7724, 0.7995], ["Ti", 0.3806, 0.5436, 0.7057], ["O", 0.0048, 0.5306, 0.782], ["Ti", 0.7096, 0.6258, 0.7099], ["O", 0.2274, 0.1568, 0.9079], ["O", 0.422, 0.4317, 0.7933], ["Sc", 0.4932, 0.6939, 0.8665], ["Ti", 0.8357, 0.7482, 0.8832], ["O", 0.9347, 0.4889, 0.8453], ["Ti", 0.8269, 0.3193, 0.7019], ["O", 0.2104, 0.3468, 0.6751], ["O", 0.4549, 0.2705, 0.8505], ["O", 0.6694, 0.721, 0.8947], ["O", 0.8098, 0.8156, 0.7212], ["O", 0.9625, 0.4803, 0.6771], ["O", 0.6505, 0.3076, 0.6761], ["O", 0.0009, 0.0857, 0.7339], ["O", 0.7153, 0.4352, 0.7976], ["O", 0.243, 0.4149, 0.7302], ["O", 0.0835, 0.8534, 0.7327], ["Ti", 0.5383, 0.6482, 0.777], ["O", 0.3112, 0.1627, 0.9626], ["O", 0.4759, 0.9883, 0.6765], ["Ti", 0.8873, 0.1297, 0.767], ["O", 0.5366, 0.5659, 0.733], ["Sc", 0.5656, 0.4641, 0.8299], ["Ti", 0.2304, 0.2757, 0.798], ["O", 0.5212, 0.5248, 0.6767], ["O", 0.4972, 0.9896, 0.9617], ["O", 0.0067, 0.0327, 0.6762], ["O", 0.158, 0.8512, 0.9605], ["O", 0.3779, 0.6908, 0.9052], ["O", 0.774, 0.1926, 0.7873], ["O", 0.5989, 0.6864, 0.8232], ["O", 0.1646, 0.807, 0.6765], ["Ti", 0.1165, 0.4792, 0.7597], ["O", 0.9224, 0.2748, 0.8939], ["O", 0.8327, 0.1713, 0.6772], ["O", 0.7494, 0.0392, 0.7339], ["O", 0.0781, 0.2986, 0.7806], ["O", 0.6589, 0.824, 0.9623], ["O", 0.7829, 0.6263, 0.844], ["Ti", 0.3338, 0.3293, 0.9384], ["O", 0.4932, 0.4752, 0.9623], ["O", 0.535, 0.8166, 0.7811], ["O", 0.9421, 0.3409, 0.7333], ["Sc", 0.9473, 0.8801, 0.7601], ["O", 0.3877, 0.7643, 0.8393], ["Ti", 0.0215, 0.6966, 0.7092], ["Ti", 0.8051, 0.7949, 0.819], ["O", 0.0117, 0.0113, 0.9616], ["O", 0.1553, 0.6497, 0.7251], ["Sc", 0.1846, 0.1924, 0.7066], ["Ti", 0.3379, 0.8016, 0.7058], ["Ti", 0.1369, 0.0015, 0.9356], ["O", 0.9557, 0.765, 0.8002], ["O", 0.3325, 0.1577, 0.675], ["Ti", 0.8272, 0.9873, 0.7036], ["O", 0.8802, 0.894, 0.854], ["O", 0.0846, 0.5695, 0.9054], ["O", 0.3319, 0.6648, 0.9622], ["O", 0.8188, 0.6321, 0.9606], ["Sc", 0.5217, 0.8466, 0.937], ["Ti", 0.6695, 0.2681, 0.7742], ["Ti", 0.3275, 0.2954, 0.8712], ["O", 0.6833, 0.8578, 0.6753], ["Sc", 0.0016, 0.6709, 0.9358], ["O", 0.8772, 0.9853, 0.7907], ["Ti", 0.9023, 0.5706, 0.8111], ["Ti", 0.9096, 0.4352, 0.886], ["O", 0.1934, 0.2457, 0.838], ["O", 0.843, 0.6722, 0.675], ["O", 0.2701, 0.8705, 0.7871], ["O", 0.6502, 0.9991, 0.9057], ["O", 0.0135, 0.8507, 0.9098], ["O", 0.4275, 0.4879, 0.8598]]}, "definitions": "The barrier for holes is the channel's valence edge less the insulator's, and that for electrons is the insulator's conduction edge less the channel's. By our own rule, the glass's valence edge passes over one filled level for every 20 anions, which in oxides usually puts it 0.2 to 0.7 eV under the highest, and with nitrogen can put it further. Its conduction edge passes over up to as many empty levels that are spread over fewer than ten atoms.", "run_times": ["r²SCAN and HSE06 on the channel's crystal (8 atoms): 8 s on 16 vCPUs (Intel Xeon).", "melt, quench and vibrations of the glass with PET-MAD, 6 runs (116 atoms): 2,890 to 3,212 s each on 4 vCPUs (AMD EPYC).", "r²SCAN relaxation of the glass in the DFT code, 6 runs (116 atoms): 188 to 432 s each on 16 vCPUs (AMD EPYC, Intel Xeon).", "levels of the glass in the DFT code, once with HSE06 and twice with dielectric-dependent PBE0, 6 runs (116 atoms): 326 to 582 s each on 16 vCPUs (AMD EPYC, Intel Xeon).", "melt and quench of the insulator on the channel with PET-MAD, 10 runs (267 atoms): 1,107 to 2,271 s each on 16 vCPUs (AMD EPYC, Intel Xeon).", "r²SCAN relaxation of the stack in the DFT code, 10 runs (363 atoms): 186 to 449 s each on 16 vCPUs (Intel Xeon)."]}